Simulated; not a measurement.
{"material": "A free film of polar orthorhombic (Pca2₁) ZrO2 with (001) faces, 3 layers of cations thick, at its crystal's own lattice, with 1 × (OH⁻ added on the polarisation's positive face and H⁺ added on its negative one) in the cell", "series": ["A free film of polar orthorhombic (Pca2₁) ZrO2 with (001) faces, at its crystal's own lattice, with 1 × (OH⁻ added on the polarisation's positive face and H⁺ added on its negative one) in the cell. What changes is the thickness.", "A free film of polar orthorhombic (Pca2₁) ZrO2 with (001) faces, 3 layers of cations thick, at its crystal's own lattice. What changes is what cancels the polarisation's bound charge.", "A free film of a compound in the phase polar orthorhombic (Pca2₁) with (001) faces, 3 layers of cations thick, at its crystal's own lattice, with 1 × (OH⁻ added on the polarisation's positive face and H⁺ added on its negative one) in the cell. What changes is the compound."], "method": "Plane-wave PAW DFT in VASP 6.6.1, with static nuclei and a 600 eV cutoff, on a neutral periodic film of Zr6O13H2 with 14 Å of vacuum and a dipole correction. It was cut from the crystal's r²SCAN+rVV10 structure (indexed on a cell of 5.273, 5.062 and 5.085 Å at 90.0°, 90.0° and 90.0°), with a face of 5.062 × 5.273 Å at 90.0°. Energies are on a 2×2 k-mesh that is shifted off Γ. Levels are on a 2×2 one with Γ, which can miss a band's edge, and so are HSE06's energies, as differences from r²SCAN+rVV10's. One-shot HSE06 is HSE06's energy and levels on r²SCAN+rVV10's orbitals, without self-consistency. There is no vibrational energy, substrate or electrode. The learned potential PET-MAD, with an electrostatic term of ours, relaxed 792 arrangements of a face on 1 cut of the crystal, with the inside held, and then 44 whole films. It also relaxed 1 start made from the forms that like films take at another thickness or strain, in a smaller cell or in a like compound. With steps from PET-MAD, r²SCAN+rVV10 relaxed 3 structures, and this is the lowest that keeps the phase. The others ended +0.02 and +0.04 eV from it. No larger cell was searched, and no other phase unless this film or a like one fell into it. Every atom was free, with no symmetry. The other functionals' values are single points on that structure and on its crystal's. By our own marks, a film keeps its phase if at most a twentieth of its middle layers' bonds break, as few are new, and as vectors they lie within 0.35 Å of the crystal's on average. A bond that moves by over 1.2 Å counts as broken.", "known_errors": ["We have no measured energy for this sort of ending.", "The crystals' ionisation energies in HSE06, one-shot or self-consistent, against 9 from photoemission on oxides and GaN: 7% off on average (our mark is 10%), and 3 are too large in size; the changes between them are 71% off (mark 50%), and 24 of 27 go the right way. This missed our marks.", "A search with twice the effort, from another seed, found a lower form, by over 0.02 J/m², in 3 of 34 films with an ending or moved ions that keep their phase. The largest gain was 0.09 J/m², or 8% of their mean surface energy.", "The records give the forms so found, but a film with no such start may have missed as much.", "With hydrogen on the faces, the levels depend on which of several nearly tied arrangements is lowest. In 33 of our first 94 watered films with several forms, those within 0.1 eV of each other differed by over 0.5 eV in the vacuum's step, and by up to 1.9 eV, or 30% of an ionisation energy.", "In PBEsol, Quantum ESPRESSO's energies for each area differ from VASP's by 1.1% on average, in 82 of our bare films.", "On average over the 319 of our bare ZrO2 films that had both, one-shot HSE06 differs from self-consistent HSE06 by 0.2% in the energy for each area, +0.05 eV (+0.6%) in the ionisation energy and +0.12 eV (+2.4%) in the gap."], "doubts": ["Some of these results are doubtful; see the notes after them."], "thickness_at_the_crystal's_density_nm": 0.76, "r²SCAN+rVV10_phase": "Of the 28 bonds that its middle has as cut, it has broken 0, and it has made 0 new. As vectors they lie 0.21 Å from the crystal's. The coordination there is 6.5. So it keeps its phase.", "energies": {"about": "The film's energy over that of its crystal and the gases, for the area of its two faces, so it's their mean. The cell takes up 1 H2O, as free molecules at 0 K.", "surface_energy_J_per_m2": {"r²SCAN+rVV10": 1.399, "r²SCAN": 1.22, "PBEsol": 1.14, "LDA": 1.243, "one-shot HSE06": 1.159, "HSE06": 1.157, "spread_as_percent_of_the_main_value": 19}, "the_compound's_usual_phase": "monoclinic (P2₁/c)", "the_film's_energy_over_that_phase's_crystal_and_the_gases_meV_per_cation": {"r²SCAN+rVV10": 811.8, "r²SCAN": 727.4, "PBEsol": 685.2, "LDA": 730.4, "one-shot HSE06": 706.2, "HSE06": 705.2}, "its_own_crystal's_part_of_that_meV_per_cation": {"r²SCAN+rVV10": 34.8, "r²SCAN": 50.0, "PBEsol": 52.3, "LDA": 40.1, "one-shot HSE06": 62.4, "HSE06": 62.7}, "energy_of_the_change_from_the_bare_film_eV": {"for": "each pair of charges", "r²SCAN+rVV10": -3.418, "r²SCAN": -3.233, "PBEsol": -3.106, "LDA": -3.577, "one-shot HSE06": -3.021, "HSE06": -3.027, "methods_agree_on_the_sign": "yes"}}, "r²SCAN+rVV10_stress": {"about": "The film's stress beyond its crystal's, as the mean of its two faces. It's positive where a face would shrink, and x is along the cell's first axis.", "surface_stress_N_per_m": {"xx": 1.68, "yy": -0.56, "xy": 1.51}}, "r²SCAN+rVV10_polarisation": {"the_crystal's_bound_charge_by_formal_charges": "0.91 e on each face of the cell (55 μC/cm²), positive on the bottom", "opposite_charge_of_the_moved_ions_e": 1, "cations'_mean_shift_against_the_anions_along_x_y_and_the_normal_A": {"in_the_crystal": [0.0, 0.0, -0.289], "in_the_film's_middle": [0.03, 0.001, -0.331]}, "about_that_shift": "The film's is the crystal's, plus the mean change in each middle cation's offset from the centre of the 8 anions that are its nearest in the unstrained crystal. ", "that_shift_in_the_middle_along_the_crystal's_as_percent_of_it": 114}, "levels_eV": {"the_top's_vacuum_over_the_bottom's": {"r²SCAN+rVV10": 0.25, "r²SCAN": 0.25, "PBEsol": 0.19, "LDA": 0.18, "HSE06": 0.27}, "about_the_edges": "Against the vacuum beside each face. The film's own edges are its last filled and first empty levels, wherever in the film they lie. The crystal's edges are those of the bulk, placed by the mean potential at the middle layers' cations, so they leave out surface states and confinement.", "the_film's_own_edges": {"r²SCAN+rVV10": {"top": {"ionisation_energy": 6.44, "electron_affinity": 2.93}, "bottom": {"ionisation_energy": 6.19, "electron_affinity": 2.68}, "gap": 3.51}, "one-shot HSE06": {"top": {"ionisation_energy": 7.22, "electron_affinity": 2.46}, "bottom": {"ionisation_energy": 6.98, "electron_affinity": 2.22}, "gap": 4.76}, "HSE06": {"top": {"ionisation_energy": 7.18, "electron_affinity": 2.53}, "bottom": {"ionisation_energy": 6.91, "electron_affinity": 2.26}, "gap": 4.66}}, "the_crystal's_edges": {"r²SCAN+rVV10": {"top": {"ionisation_energy": 7.13, "electron_affinity": 2.75}, "bottom": {"ionisation_energy": 6.88, "electron_affinity": 2.5}, "gap": 4.38}, "one-shot HSE06": {"top": {"ionisation_energy": 7.88, "electron_affinity": 2.27}, "bottom": {"ionisation_energy": 7.63, "electron_affinity": 2.03}, "gap": 5.61}, "HSE06": {"top": {"ionisation_energy": 7.88, "electron_affinity": 2.37}, "bottom": {"ionisation_energy": 7.6, "electron_affinity": 2.1}, "gap": 5.51}}, "change_in_the_crystal's_ionisation_energy_from_the_bare_film_as_the_faces'_mean": {"r²SCAN+rVV10": -0.41, "one-shot HSE06": -0.4, "HSE06": -0.42, "methods_agree_on_the_sign": "yes"}}, "r²SCAN+rVV10_structure": {"about": "Coordinations are Hoppe's effective ones, with their weighted bond lengths. An anion's charge is Bader's, with its hydrogens'. A face's anions are those down to 1.2 Å under its outer layer of cations.", "space_group_within_0.05_A": "P1", "its_cut_leaves_two_like_faces": false, "the_crystal": {"coordination": 6.8, "bond_A": 2.148, "bader_charge_e": 2.68, "anions": ["4 O on 3 cations at 2.12 Å, -1.33 e", "4 O on 4 cations at 2.19 Å, -1.35 e"]}, "layers_of_cations_from_the_top": {"coordination": [5.7, 6.5, 5.5], "bond_A": [2.111, 2.147, 2.092], "bader_charge_e": [2.64, 2.68, 2.64]}, "spacings_between_them_A": [2.487, 2.46], "their_changes_from_the_crystal's_percent": [-2.2, -3.2], "each_face's_anions_and_any_foreign_ones_inside": {"top": ["1 O on 2 cations at 2.01 Å, -1.24 e", "2 O on 3 cations at 2.17 Å, -1.35 e", "1 O on 4 cations at 2.16 Å, -1.33 e", "1 OH on 2 cations at 2.20 Å, -0.68 e"], "bottom": ["2 O on 2 cations at 2.01 Å, -1.29 e", "1 O on 4 cations at 2.25 Å, -1.36 e", "1 OH on 2 cations at 2.24 Å, -0.71 e"]}, "cell_A": [[5.062, 0.0, 0.0], [0.0, 5.273, 0.0], [0.0, 0.0, 22.3]], "fractional_positions": {"H": "0.5636 0.1087 0.6854; 0.2766 0.4033 0.3146", "O": "0.4788 0.2244 0.6580; 0.5246 0.7357 0.6492; 0.0690 0.6356 0.5750; 0.9286 0.1347 0.5733; 0.4548 0.2702 0.5437; 0.5382 0.7665 0.5353; 0.0835 0.8858 0.4640; 0.8932 0.4062 0.4637; 0.4316 0.2458 0.4329; 0.5202 0.7417 0.4182; 0.8715 0.1088 0.3699; 0.0566 0.6398 0.3461; 0.4179 0.2757 0.3183", "Zr": "0.7077 0.4887 0.5986; 0.2922 0.9667 0.5964; 0.2561 0.5346 0.4868; 0.7355 0.0490 0.4850; 0.2312 0.9773 0.3764; 0.7313 0.4563 0.3748"}}, "notes_on_the_results": {"doubts": ["The bare film that its change counts from is only metastable, 0.75 J/m² over one that has left the phase, in r²SCAN+rVV10."]}, "run_times": ["a crystal's r²SCAN+rVV10 relaxation in VASP, with steps from PET-MAD, 10 runs (12 to 24 atoms): 274 to 1,537 s each on 16 vCPUs (AMD EPYC, Intel Xeon).", "a search of the faces with the learned potential PET-MAD, 5 runs (18 to 21 atoms): 160 to 525 s each on 16 vCPUs (AMD EPYC, Intel Xeon).", "a film's r²SCAN+rVV10 relaxation in VASP, with steps from PET-MAD, 3 runs (21 atoms): 246 to 353 s each on 16 vCPUs (AMD EPYC, Intel Xeon).", "relaxations with the learned potential PET-MAD, 3 runs (18 to 21 atoms): 20 to 37 s each on 8 vCPUs (AMD EPYC).", "a film's single points in VASP, in r²SCAN+rVV10, r²SCAN, PBEsol and the LDA, with Bader's charges by critic2 (21 atoms): 219 s on 16 vCPUs (AMD EPYC).", "a film's one-shot HSE06 single point in VASP, after one in r²SCAN+rVV10, 2 runs (18 to 21 atoms): 133 to 247 s each on 16 vCPUs (AMD EPYC, Intel Xeon).", "a film's HSE06 single point in VASP, after one in r²SCAN+rVV10, 2 runs (18 to 21 atoms): 685 to 909 s each on 16 vCPUs (AMD EPYC, Intel Xeon).", "a crystal's single points in VASP, in r²SCAN+rVV10, r²SCAN, PBEsol and the LDA, with Bader's charges by critic2 (12 atoms): 222 s on 8 vCPUs (AMD EPYC).", "a crystal's one-shot HSE06 single point in VASP, after one in r²SCAN+rVV10, 3 runs (12 atoms): 152 to 197 s each on 8 vCPUs (AMD EPYC).", "a crystal's HSE06 single point in VASP, after one in r²SCAN+rVV10 (12 atoms): 718 s on 16 vCPUs (AMD EPYC).", "a crystal's single points in VASP, in r²SCAN+rVV10, r²SCAN, PBEsol and the LDA, with Bader's charges by critic2, 2 runs (12 atoms): 179 to 240 s each on 16 vCPUs (AMD EPYC).", "a crystal's HSE06 single point in VASP, after one in r²SCAN+rVV10, 2 runs (12 atoms): 1,148 to 1,197 s each on 32 vCPUs (AMD EPYC).", "a film's r²SCAN+rVV10 relaxation in VASP, with steps from PET-MAD, 6 runs (18 atoms): 275 to 2,120 s each on 8 vCPUs (AMD EPYC, Intel Xeon).", "a film's single points in VASP, in r²SCAN+rVV10, r²SCAN, PBEsol and the LDA, with Bader's charges by critic2 (18 atoms): 306 s on 8 vCPUs (Intel Xeon).", "a crystal's r²SCAN+rVV10 relaxation in VASP, with steps from PET-MAD, 2 runs (12 atoms): 330 to 446 s each on 8 vCPUs (Intel Xeon).", "a molecule's r²SCAN+rVV10 relaxation in VASP, and its single points in the other functionals (3 atoms): 457 s on 16 vCPUs (AMD EPYC)."]}